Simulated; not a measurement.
{"formula": "Na2UCl6", "space_group": "P4_2/mnm", "property": "electric field gradients and quadrupole couplings", "method": {"name": "r²SCAN+U (U = 1 eV on uranium)", "program": "dft", "known_error": "In our tests on 74 crystals, none a known magnet or with a U, 83 quadrupole couplings lay typically 10% from the measured ones, but small ones can be far off, and in four salts with nearly degenerate d orbitals Fe's Mössbauer splittings were mostly 1.6 to 3 times too large."}, "notes": ["The gradients are for atoms at rest. Vzz is the tensor's principal value of largest size. A coupling is the size of eQVzz/h, for the isotope's tabulated quadrupole moment Q (Stone, IAEA, INDC(NDS)-0833, 2021). A site's number counts its element's sites in the structure's order.", "Spin–orbit coupling is left out, which can move the gradients at and beside U. In our tests it moved some heavy elements' by next to nothing, and Bi's in Bi₂Se₃ by over half.", "The gradients are those of the magnetic state, whose order, uneven filling of the orbitals or slight distortion can give a site a gradient or an asymmetry that the structure's symmetry forbids. Where it makes a site's atoms differ, the largest is given. An NQR line leaves out the hyperfine field of that order, which would split it.", "The remaining notes are on the crystal's structure and ground state.", "The ground state's moments on uranium are the spins alone, without the orbital moments that spin–orbit coupling brings. The real moments on uranium, and their order, may be quite different, or they may vanish.", "In our tests on UO₂, CeO₂ and CeF₃, the gap in r²SCAN+U was about 1 to 3 eV too narrow (against the measured gaps in Chen and Kaltsoyannis, J. Phys. Chem. C 126, 11426, 2022; Lukens et al., Chemical Science, 2023; and Itoh et al., Journal of Luminescence, 2009).", "r²SCAN+U can choose the wrong magnetic order, or give one to a crystal that really has none."], "caution": "Some of these results are doubtful; see the notes after them.", "structure": {"cell": {"a": 6.48, "c": 12.299}, "sites": [["Na", "4e", 0, 0, 0.335], ["U", "2a", 0, 0, 0], ["Cl", "4f", 0.2892, 0.2892, 0], ["Cl", "8j", 0.3047, 0.3047, 0.3425]], "relaxed_in": "r²SCAN+U (U = 1 eV on uranium)", "starting_structure": "a calculated one from the Open Quantum Materials Database"}, "values": {"sites": {"Na": {"Vzz_1e21_V_per_m2": 0.059, "asymmetry": 0.57, "isotope": "23Na", "quadrupole_coupling_size_MHz": 0.148, "highest_NQR_line_MHz": 0.078}, "U": {"Vzz_1e21_V_per_m2": null}, "Cl1": {"Vzz_1e21_V_per_m2": 5.3, "asymmetry": 0.43, "Vzz_axis": "at right angles to c (towards a neighbouring U)", "isotope": "35Cl", "quadrupole_coupling_size_MHz": 10.5, "highest_NQR_line_MHz": 5.39}, "Cl2": {"Vzz_1e21_V_per_m2": 4.35, "asymmetry": 0.81, "Vzz_axis": "towards a neighbouring U", "isotope": "35Cl", "quadrupole_coupling_size_MHz": 8.6, "highest_NQR_line_MHz": 4.74}}}, "ground_state": {"method": "r²SCAN+U", "program": "dft", "energy_above_hull_meV_per_atom": 0, "magnetic_order": "ferromagnetic", "kind_of_order_is_decided_in_this_method": false}, "notes_on_the_results": {"notes": ["In 10²¹ V/m², Vzz comes out as +13.8 (asymmetry 0.46) at U. That isn't given as a value, since the f shell may be partly filled, and this calculation can't be relied on for which of its orbitals are filled.", "By Löwdin's projections, Cl1's p orbital along the axis of Vzz holds 1.76 electrons, and the two across it 1.87 each on average; Cl2's p orbital along the axis of Vzz holds 1.75 electrons, and the two across it 1.86 each on average. These counts move charge from anions to cations, so they compare only between sites with like neighbours, and to about 0.03 electron. In our tests an imbalance of under 0.2 electron followed the gradient poorly.", "Where the asymmetry is near 1, Vzz's sign and axis say little.", "The remaining notes are on the crystal's structure and ground state.", "The magnetic order is undecided, since the lowest states are too close to rank with confidence.", "An order of the f orbitals shifts atoms by up to 0.03 Å, which is averaged out in the structure that is given.", "The electrons with a U may settle in several states, and this is the lowest that a search found in this cell."]}, "run_times": {"this_property": ["r²SCAN+U single point with electric field gradients (18 atoms, 72 k-points, spin-polarised): 42 s on 16 vCPUs (Intel Xeon).", "r²SCAN+U single point (18 atoms, 72 k-points, spin-polarised): 41 s on 16 vCPUs (Intel Xeon).", "Together these used 22 vCPU-minutes."]}}